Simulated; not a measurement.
{"series": "on Si(100)-(2×1), with one OH and one H on each dimer, and every OH on the same side of the row: M(NMe₂)₄ binds at O–H and loses NMe₂ as HNMe₂", "what_changes": "the central atom M", "about": "These values are gathered from the members' own records, and the series may have further members that aren't given here. A pair of members is compared in the methods that have both. The methods disagree on it if two put it in opposite orders, each by more than any stated margin, and it's otherwise too close to tell if one is within that margin. Signs are counted likewise. A percentage is null where the mean size is within the margin. Agreement between methods doesn't show that they're right.", "quantities": [{"quantity": "the adsorption energy, in eV", "methods_and_checks": ["Plane-wave PAW DFT on slabs in VASP 6.6.1, with no zero-point terms. A learned potential proposed the structures, r²SCAN+rVV10 converged them, and any other method is a single point on those. This sort of step missed our check against measurements. Against 4 measured apparent activation energies, of silanes with silica's OH and of water with Al–CH₃, with zero-point terms added, r²SCAN+rVV10 was off by 0.27 eV on average (31% of their mean size), and too low in 2. On the same structures the error was 0.26 eV (30%) in HSE06-D3(BJ), 0.28 eV (33%) in rev-vdW-DF2, 0.48 eV (56%) in RPBE. Of 5 differences over 0.3 eV between those cases, r²SCAN+rVV10 had the right sign in 3, and was off by 0.45 eV (55%) on average. One reference was measured in supercritical CO₂, and one is our slope through two measured rates. No barrier of a metal precursor, or on a nitride, was checked. As a rough test of energies, one molecule's ligand exchanges in r²SCAN+rVV10 released this share of a whole cycle's measured heat, which includes the film's condensation: 72% for Al₂O₃. These checks, and any counts of repeated searches, are from calculations in our DFT code, another code. On our DFT code's structures for 81 cases, VASP's barriers and energies differed from that code's by a mean 0.016 eV in r²SCAN+rVV10 (1.4% of their mean size), by 0.009 eV or less in HSE06-D3(BJ) and RPBE (under 1%), and by 0.031 eV in rev-vdW-DF2 (3%). In the 38 quickest of 64 cases that were repeated whole, r²SCAN+rVV10's values differed by a median 0.013 eV (1%). But three of those searches ended with another path or site, and had values up to fourfold, or 1.5 eV, apart. RPBE has no dispersion term, so can put a state that dispersion binds, as it does a large adsorbed molecule, far too high. The methods' agreement is therefore also counted without it. A value “on a cluster” is a hybrid's on the slab, corrected to the named method on a cluster that is cut from it, and so isn't independent of that hybrid's."], "members": [{"member": "Ti", "r²SCAN+rVV10": -1.01, "HSE06-D3(BJ)": -0.94, "rev-vdW-DF2": -0.91, "RPBE": 0.95, "ωB97M-V on a cluster": -0.95}, {"member": "Zr", "note": "Its own record lists a doubt.", "r²SCAN+rVV10": -1.36, "HSE06-D3(BJ)": -1.35, "rev-vdW-DF2": -1.26, "RPBE": 0.57, "ωB97M-V on a cluster": -1.33}], "agreement": {"margin": 0.03, "all methods but RPBE and ωB97M-V on a cluster": {"on_each_member's_sign": {"agree": 2, "disagree": 0}, "on_each_pair's_order": {"agree": 1, "disagree": 0}}, "all methods": {"on_each_member's_sign": {"agree": 0, "disagree": 2}, "on_each_pair's_order": {"agree": 1, "disagree": 0}}, "HSE06-D3(BJ) against r²SCAN+rVV10": {"on_each_member's_sign": {"agree": 2, "disagree": 0}, "on_each_pair's_order": {"agree": 1, "disagree": 0}, "mean_difference": 0.04, "mean_absolute_difference_as_percent_of_the_mean_size": 3.4, "mean_absolute_difference_in_changes_between_members_as_percent_of_their_mean_size": 17.1}, "rev-vdW-DF2 against r²SCAN+rVV10": {"on_each_member's_sign": {"agree": 2, "disagree": 0}, "on_each_pair's_order": {"agree": 1, "disagree": 0}, "mean_difference": 0.1, "mean_absolute_difference_as_percent_of_the_mean_size": 8.4, "mean_absolute_difference_in_changes_between_members_as_percent_of_their_mean_size": 0.0}, "RPBE against r²SCAN+rVV10": {"on_each_member's_sign": {"agree": 0, "disagree": 2}, "on_each_pair's_order": {"agree": 1, "disagree": 0}, "mean_difference": 1.95, "mean_absolute_difference_as_percent_of_the_mean_size": 164.1, "mean_absolute_difference_in_changes_between_members_as_percent_of_their_mean_size": 8.6}, "ωB97M-V on a cluster against r²SCAN+rVV10": {"on_each_member's_sign": {"agree": 2, "disagree": 0}, "on_each_pair's_order": {"agree": 1, "disagree": 0}, "mean_difference": 0.045, "mean_absolute_difference_as_percent_of_the_mean_size": 3.8, "mean_absolute_difference_in_changes_between_members_as_percent_of_their_mean_size": 8.6}}}, {"quantity": "the reaction energy, in eV", "methods_and_checks": ["Plane-wave PAW DFT on slabs in VASP 6.6.1, with no zero-point terms. A learned potential proposed the structures, r²SCAN+rVV10 converged them, and any other method is a single point on those. This sort of step missed our check against measurements. Against 4 measured apparent activation energies, of silanes with silica's OH and of water with Al–CH₃, with zero-point terms added, r²SCAN+rVV10 was off by 0.27 eV on average (31% of their mean size), and too low in 2. On the same structures the error was 0.26 eV (30%) in HSE06-D3(BJ), 0.28 eV (33%) in rev-vdW-DF2, 0.48 eV (56%) in RPBE. Of 5 differences over 0.3 eV between those cases, r²SCAN+rVV10 had the right sign in 3, and was off by 0.45 eV (55%) on average. One reference was measured in supercritical CO₂, and one is our slope through two measured rates. No barrier of a metal precursor, or on a nitride, was checked. As a rough test of energies, one molecule's ligand exchanges in r²SCAN+rVV10 released this share of a whole cycle's measured heat, which includes the film's condensation: 72% for Al₂O₃. These checks, and any counts of repeated searches, are from calculations in our DFT code, another code. On our DFT code's structures for 81 cases, VASP's barriers and energies differed from that code's by a mean 0.016 eV in r²SCAN+rVV10 (1.4% of their mean size), by 0.009 eV or less in HSE06-D3(BJ) and RPBE (under 1%), and by 0.031 eV in rev-vdW-DF2 (3%). In the 38 quickest of 64 cases that were repeated whole, r²SCAN+rVV10's values differed by a median 0.013 eV (1%). But three of those searches ended with another path or site, and had values up to fourfold, or 1.5 eV, apart. RPBE has no dispersion term, so can put a state that dispersion binds, as it does a large adsorbed molecule, far too high. The methods' agreement is therefore also counted without it. A value “on a cluster” is a hybrid's on the slab, corrected to the named method on a cluster that is cut from it, and so isn't independent of that hybrid's."], "members": [{"member": "Ti", "r²SCAN+rVV10": -1.54, "HSE06-D3(BJ)": -1.65, "rev-vdW-DF2": -1.47, "RPBE": -0.72}, {"member": "Zr", "note": "Its own record lists a doubt.", "r²SCAN+rVV10": -1.62, "HSE06-D3(BJ)": -1.75, "rev-vdW-DF2": -1.56, "RPBE": -0.83, "ωB97M-V on a cluster": -1.75}], "agreement": {"margin": 0.03, "all methods but RPBE and ωB97M-V on a cluster": {"on_each_member's_sign": {"agree": 2, "disagree": 0}, "on_each_pair's_order": {"agree": 1, "disagree": 0}}, "all methods": {"on_each_member's_sign": {"agree": 2, "disagree": 0}, "on_each_pair's_order": {"agree": 1, "disagree": 0}}, "HSE06-D3(BJ) against r²SCAN+rVV10": {"on_each_member's_sign": {"agree": 2, "disagree": 0}, "on_each_pair's_order": {"agree": 1, "disagree": 0}, "mean_difference": -0.12, "mean_absolute_difference_as_percent_of_the_mean_size": 7.6, "mean_absolute_difference_in_changes_between_members_as_percent_of_their_mean_size": 25.0}, "rev-vdW-DF2 against r²SCAN+rVV10": {"on_each_member's_sign": {"agree": 2, "disagree": 0}, "on_each_pair's_order": {"agree": 1, "disagree": 0}, "mean_difference": 0.065, "mean_absolute_difference_as_percent_of_the_mean_size": 4.1, "mean_absolute_difference_in_changes_between_members_as_percent_of_their_mean_size": 12.5}, "RPBE against r²SCAN+rVV10": {"on_each_member's_sign": {"agree": 2, "disagree": 0}, "on_each_pair's_order": {"agree": 1, "disagree": 0}, "mean_difference": 0.805, "mean_absolute_difference_as_percent_of_the_mean_size": 50.9, "mean_absolute_difference_in_changes_between_members_as_percent_of_their_mean_size": 37.5}}}]}